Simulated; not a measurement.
{"formula": "V(SO4)2", "space_group": "P1", "property": "surface energy and band edges", "of": {"face": "(1 -1 0)", "terminations": ["O, with O at 0.74 Å, SO (out of SO2) at 1.30 Å and O at 1.54 Å beneath it as cut", "O (out of SO2), with S at 1.36 Å beneath it as cut"]}, "method": {"name": "r²SCAN+U (U = 1 eV on V) on a slab", "program": "dft"}, "notes": ["The cut isn't flat, but goes round some atoms.", "The cut breaks 4.7 V–O (1.86 to 2.00 Å) bonds per nm², for the two new faces together.", "The slab's two sides differ, so its energy and stress are their means, and any pair of numbers is in the order of the terminations.", "In the slab, the orbitals that have a U started from the crystal's own filling. The free atoms were slightly shaken. The outer ions' other fillings weren't searched, and one may lie lower.", "The slab is bare and stoichiometric. A learned potential (PET-OMat) chose its cut and starting positions, from which r²SCAN+U relaxed it, with its middle held.", "The remaining notes are on the crystal's structure and ground state.", "r²SCAN+U can choose the wrong magnetic order, or give one to a crystal that really has none.", "A U can give moments to a compound with one d electron that really has none, as it does the metal SrVO₃, and VO₂, whose ions really pair.", "With a U, an order of the d orbitals can distort a crystal far more than it really does."], "caution": "Some of these results are doubtful; see the notes after them.", "structure": {"cell": {"a": 8.161, "b": 8.216, "c": 8.699, "alpha": 117.21, "beta": 90.6, "gamma": 119.67}, "sites": [["V", "1a", 0, 0, 0], ["V", "1a", 0.1926, 0.4248, 0.6232], ["V", "1a", 0.4939, 0.9918, 0.4883], ["S", "1a", 0.1074, 0.4914, 0.3037], ["S", "1a", 0.3066, 0.2103, 0.8011], ["S", "1a", 0.3687, 0.1959, 0.3062], ["S", "1a", 0.5879, 0.9146, 0.8116], ["S", "1a", 0.8207, 0.9457, 0.3181], ["S", "1a", 0.8854, 0.5031, 0.818], ["O", "1a", 0.0828, 0.5624, 0.7806], ["O", "1a", 0.1383, 0.3233, 0.1671], ["O", "1a", 0.1564, 0.055, 0.8521], ["O", "1a", 0.1916, 0.0081, 0.1381], ["O", "1a", 0.1973, 0.2925, 0.7522], ["O", "1a", 0.2001, 0.5433, 0.4879], ["O", "1a", 0.2446, 0.7014, 0.3137], ["O", "1a", 0.2897, 0.2608, 0.4588], ["O", "1a", 0.322, 0.0609, 0.6314], ["O", "1a", 0.4491, 0.0789, 0.3386], ["O", "1a", 0.474, 0.6772, 0.7536], ["O", "1a", 0.4859, 0.3873, 0.9435], ["O", "1a", 0.5126, 0.37, 0.2885], ["O", "1a", 0.5255, 0.0385, 0.9382], ["O", "1a", 0.5589, 0.9151, 0.6351], ["O", "1a", 0.6109, 0.8628, 0.3151], ["O", "1a", 0.722, 0.3041, 0.6504], ["O", "1a", 0.8004, 0.0025, 0.8658], ["O", "1a", 0.8334, 0.9501, 0.1457], ["O", "1a", 0.8674, 0.6859, 0.8388], ["O", "1a", 0.8847, 0.484, 0.9718], ["O", "1a", 0.8868, 0.8229, 0.3344], ["O", "1a", 0.9074, 0.4221, 0.2791], ["O", "1a", 0.9323, 0.184, 0.469]], "relaxed_in": "r²SCAN+U (U = 1 eV on V)", "starting_structure": "a calculated one from the Materials Project", "slab": {"atoms": 66, "thickness_A": 13.6, "surface_cell": {"a": 8.23, "b": 8.7, "gamma": 62.2}}}, "values": {"mean_surface_energy_J_per_m2": null, "ionisation_energy_eV": null, "electron_affinity_eV": null}, "ground_state": {"method": "r²SCAN+U", "program": "dft", "energy_above_hull_meV_per_atom": 18, "magnetic_order": "ferromagnetic", "kind_of_order_is_decided_in_this_method": false}, "notes_on_the_results": {"notes": ["The slab, or the cell that it's set against, may not have kept the crystal's state of spins and orbitals, since the slab has under a quarter of that cell's gap. So its figures are unreliable, and none is given as a value.", "The remaining notes are on the crystal's structure and ground state.", "The crystal's relaxation began in space group R3 with 33 atoms in the primitive cell, and didn't keep that symmetry.", "The crystal lies 18 meV per atom above another structure of this formula, one from the Materials Project in space group Pbca.", "The magnetic order is undecided, since the lowest states are too close to rank with confidence.", "The gap depends on the order: in r²SCAN+U and on the same k-points, another state, with opposed spins and no net moment, has a gap that is 0.11 eV wider."], "on_the_method": {"known_error": "None applies, since it gives no value."}}, "run_times": {"this_property": ["The learned potential PET-OMat, first guess at the structure, which DFT may not use (33 atoms): 24 s on 4 vCPUs (AMD EPYC).", "The learned potential PET-OMat, screening and relaxations of candidate slabs, 6 runs: from 2.9 min (at most 96 atoms, 1 face) to 22 min (at most 200 atoms, 6 faces) on 16 vCPUs, summing to 42 min.", "r²SCAN+U single point, 28 runs (spin-polarised): from 48 s (33 atoms, 80 k-points) to 24 min (99 atoms, 49 k-points, cell with vacuum) on 16 vCPUs (AMD EPYC), summing to 3.6 h.", "r²SCAN+U relaxation in a fixed cell, 10 runs (spin-polarised): from 1.7 min (33 atoms, 80 k-points, 7 steps) to 16 min (66 atoms, 25 k-points, cell with vacuum, 5 steps) on 16 vCPUs (AMD EPYC), summing to 51 min.", "r²SCAN+U single point with band energies, 2 runs (33 atoms, bands at 1 k-point, spin-polarised): 22 s (3×3×3 k-mesh) and 31 s (48 k-points) on 16 vCPUs (AMD EPYC).", "HSE06 single point with band energies (33 atoms, 3×3×3 k-mesh, bands at 5 k-points, spin-polarised): 73 s on 32 vCPUs (AMD EPYC).", "Together these used 83 vCPU-hours.", "These runs were for 8 cuts of its faces together."]}}